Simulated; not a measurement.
{"formula": "Y2Pd2Bi", "space_group": "P4/mbm", "property": "relaxed structure and formation energy", "method": {"name": "r²SCAN", "program": "dft", "known_error": "On compounds other than oxides and halides in our tests, it missed measured formation enthalpies by 0.06 eV per atom and volumes by 1.6% on average. Its competing phases and elements may have used any of our builds. Put on one zero, their energies agreed within 0.13 meV per atom in nine of ten, but about one magnetic run in fifty ended in another state."}, "notes": ["A learned potential took the relaxation's first steps, and DFT finished it. No distortion of lower symmetry was looked for, except any that an order of spins or orbitals brings, so the crystal may be unstable against one.", "The values with spin–orbit coupling rest on a further run, with no atom moved. All the others leave it out. In our tests on four compounds of Pb, formation energies lay 0.12 eV per atom below measured enthalpies on average without the coupling, and 0.03 below with it.", "The hull is built from a list of measured and predicted phases of these elements, in the same method. Most of those were relaxed by a learned potential and then loosely by DFT, which in a few left the potential's cell as it was.", "In our tests the cohesive energies of 22 transition metals missed by 0.4 eV per atom on average, and a compound carries its elements' errors in proportion.", "Without spin–orbit coupling, which lowers free atoms of Tl, Pb, Bi and Po, the cohesive energy is too high.", "The states at the Fermi level are averaged over about 0.1 eV.", "The formation energy is relative to hcp Y (ferromagnetic in r²SCAN, unlike the real metal; the moments lower that metal by about 40 meV per Y atom), fcc Pd (ferromagnetic in r²SCAN, unlike the real metal; the moments lower that metal by about 10 meV per Pd atom) and rhombohedral Bi.", "Our list of phases has no other structure of this formula, so none was compared."], "structure": {"cell": {"a": 7.838, "c": 3.697}, "sites": [["Y", "4g", 0.1713, 0.6713, 0], ["Pd", "4h", 0.376, 0.876, 0.5], ["Bi", "2b", 0, 0, 0.5]], "relaxed_in": "r²SCAN", "before_relaxation": {"source": "a calculated one from the Alexandria database", "space_group": "P4/mbm", "cell": {"a": 7.963, "c": 3.656}, "sites": [["Y", "4g", 0.1697, 0.6697, 0], ["Pd", "4h", 0.3759, 0.8759, 0.5], ["Bi", "2b", 0, 0, 0.5]]}}, "values": {"formation_energy_eV_per_atom": -0.925, "energy_above_hull_meV_per_atom": 82, "cohesive_energy_eV_per_atom": 4.67, "band_gap_eV": 0.0, "states_at_fermi_level_per_eV_per_atom": 0.62, "unenhanced_sommerfeld_coefficient_mJ_per_K2_per_mol_of_atoms": 1.46, "density_g_per_cm3": 8.77, "volume_Å3_per_atom": 22.71, "magnetic_order": "none", "formation_energy_with_spin_orbit_eV_per_atom": -0.901, "band_gap_with_spin_orbit_eV": 0.0, "states_at_fermi_level_with_spin_orbit_per_eV_per_atom": 0.64, "dimensions_of_bonding": 3, "is_polar": false, "nearest_neighbours_Å": {"Pd–Pd": 2.75, "Y–Pd": 2.93, "Pd–Bi": 3.1}, "neighbours": {"Y": "6 Pd (2 at 2.93 and 4 at 2.98 Å), 4 Bi at 3.44 Å and 3 Y (2 at 3.70 and 1 at 3.80 Å)", "Pd": "1 Pd at 2.75 Å, 6 Y (2 at 2.93 and 4 at 2.98 Å) and 2 Bi at 3.10 Å", "Bi": "4 Pd at 3.10 Å, 8 Y at 3.44 Å and 2 Bi at 3.70 Å"}, "lowest_mixture_of_other_formulas": [{"formula": "Y3Pd5", "space_group": "Cmcm", "share_of_atoms": 0.533, "formation_energy_eV_per_atom": -0.93, "structure_is_from": "Alexandria"}, {"formula": "YBi", "space_group": "Fm-3m", "share_of_atoms": 0.267, "formation_energy_eV_per_atom": -1.128, "structure_is_from": "the Materials Project"}, {"formula": "YPdBi", "space_group": "F-43m", "share_of_atoms": 0.2, "formation_energy_eV_per_atom": -1.052, "structure_is_from": "the Materials Project"}], "energy_above_that_mixture_meV_per_atom": 82}, "notes_on_the_results": {"notes": ["No lower state came from starting with parallel or opposed spins."]}, "run_times": {"relaxation_and_ground_state": ["The learned potential PET-MAD, first guess at the structure, which DFT may not use (10 atoms): 12 s on 4 vCPUs (Intel Xeon).", "r²SCAN single point, 9 runs (10 atoms): from 9 s (160 k-points, light settings) to 36 s (160 k-points, spin-polarised, light settings) on 4 vCPUs (AMD EPYC), summing to 2.7 min.", "r²SCAN single point, 3 runs (20 atoms, 96 k-points, spin-polarised, light settings): 14 to 15 s each on 16 vCPUs (AMD EPYC), summing to 43 s.", "r²SCAN relaxation (10 atoms, 160 k-points, 8 steps): 27 s on 4 vCPUs (AMD EPYC).", "r²SCAN relaxation (10 atoms, 400 k-points, 6 steps): 12 s on 16 vCPUs (AMD EPYC).", "r²SCAN single point with band energies (10 atoms, 192 k-points, bands at 118 k-points): 12 s on 16 vCPUs (AMD EPYC).", "r²SCAN single point with density of states (10 atoms, 108 k-points, 864-point k-mesh for the density of states): 23 s on 4 vCPUs (AMD EPYC).", "r²SCAN+SOC single point with density of states (10 atoms, 108 k-points, 864-point k-mesh for the density of states): 21 s on 16 vCPUs (AMD EPYC).", "Together these used 38 vCPU-minutes."]}}